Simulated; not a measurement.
{"film": "amorphous In–Zn oxide (In:Zn = 1:2)", "defect": "one N in place of an O", "series": "N atoms in place of O in amorphous In–Zn oxide (In:Zn = 1:2), from site to site", "method": "Plane-wave PAW DFT in our DFT code, at the one k-point (¼, ¼, ¼) and at the film's own fixed lattice. r²SCAN found the structures, with the middle of a smooth cutoff at 330 eV in the searches and then at 540 eV. HSE06, DD-PBE0 and HISS are single points at those structures, at 510 eV. DD-PBE0 has 1/ε∞ = 0.249 of exact exchange, by the film's calculated ε∞, and HISS is a double range-separated hybrid. An even number of electrons was relaxed without spin, and then tested for a lower magnetic state in r²SCAN, but not in the hybrids. \"HSE06, relaxed\" is no single point, but has each structure converged again in HSE06. At each charge DFT relaxed starting structures about the site. Where a first round of those gave a form of the wanted sort, with an even number of electrons, a learned potential proposed more. The lowest form of that sort was taken, which needn't be the lowest in the cell. Where hops were searched, it then settled, step by step, into any lower minimum that it reaches with its charge kept, either over less than 0.2 eV or, if that minimum is no hop away, by a way no higher than its lowest hop. The film wasn't annealed about it. At −1 it's the ion N³⁻ at the chosen O's site, or within 2.5 Å of it. At 0 that N has one hole, and at +1 it's bonded to a neighbouring O, wherever the two then lie. A lone N with two holes, or one that is bonded to several O, wasn't searched. A single hole counts as trapped if two atoms have at least 0.45 of its spin in r²SCAN, by Hirshfeld's moments. r²SCAN tends to spread a hole, and to distort the film too little about it. It may find none where a hybrid would, and the hybrids' single points may bind one too weakly. That, or a missed form, would make the correlation energy U too low. A formation energy has the Fermi level at the same method's conduction edge, counts N from ½N₂ and O from ½O₂ at rest, and has Kumagai and Oba's correction for a charge's images. A level (q/q′) is the Fermi level at which those charges' lowest forms tie. Unless they say otherwise, levels are counted from the same method's conduction edge in the perfect cell, with its atoms at rest, so a positive one is in the band. The valence edge is that cell's highest filled level, and a level under it means that the holes would rather be in the band. Two charges' forms may lie at different places, and what is calculated from both then includes the energy of that move. The edges are from a 2×2×2 mesh through Γ. Electrons that spread over more than a quarter of the atoms are the band's, and give no value. Atoms' charges and spins, lengths and harmonic wavenumbers are r²SCAN's, the last with all but the defect's own atoms held. A free energy adds the ideal gases, those atoms' modes and an O₂'s spin states, less the chosen O's three modes for each O of the film that those atoms include or replace, and no other change in the film's vibrations or edges. To see whether the glass itself had relaxed, each of r²SCAN's forms was undone and relaxed, which can miss a gain. A form one hop away wasn't, and may include one. It's the end of a hop that was recorded, and others may end lower. In, Ga and Zn count as bonded to O, F or N within 2.65, 2.35 and 2.5 Å, and to Cl within 0.35 more. Two anions are bonded within 2.1 Å, or 2.3 with Cl. A metal's count of O leaves out an added O₂. Its bond to O is broken or made if it passes that length by 0.15 Å on both sides. Coordinates are in Å from the middle of the defect's anions, or from the O that has most of a lone hole, as are a form's distances to the chosen site and to other forms. The film's change leaves out any atom that is added or taken out, with its bonds.", "film's_making": "The film is modelled by 7 cubic, periodic and stoichiometric cells of 156 atoms, with no surface and no hydrogen of their own. A learned potential cooled each from a melt, at 10 K/ps from 1,900 to 700 K, at no pressure. 1 more of this film's cells was dropped for beginning to crystallise. r²SCAN relaxed the cells to zero pressure, though a cube keeps a shear stress of about 1 GPa, and aged them: it put a vacancy (neutral, and +2) or a proton at each O, or a hydride beside each metal atom, relaxed, undid that and relaxed again, and kept any form that was over 0.04 eV lower with no O–O or metal–metal bond. A wider search can still find lower ones. A sputtered or ALD film isn't made so, and its structure may differ.", "known_errors": "At 30 sites of ten such defects in three compositions, r²SCAN's search was repeated with up to twice the starts and other random shakes. Of their 55 forms, 51 kept their energy within 0.05 eV. The other four differed by 0.3 to 0.5 eV (20 to 35% of r²SCAN's mean gap), two each way, so a search can miss a lower form. In cells four times as large, relaxed again in r²SCAN at the lower cutoff and with no new search, 55 formation energies moved by 0.13 eV, and 39 levels by 0.12 (root mean squares; both about 9% of that gap). Those of charged added O, of two holes and of two trapped electrons moved by up to 0.5. At the same structures, 16 r²SCAN levels differed in VASP by 0.04 eV, and 47 formation energies by 0.08 (root mean squares; 3 and 6% of that gap). From each method's conduction edge, 27 two-electron levels of added O, and of N, F or Cl in an O's place, lay on average 0.60 eV higher in r²SCAN than in the RPA with G₀W₀'s edge, and 0.42 higher in HSE06 (20 and 14% of G₀W₀'s gap). DD-PBE0's and HISS's differed from the RPA's by 2 and 4% of it (root mean squares).", "lab_check": "No energy or level of this defect in an amorphous film was compared with a measurement, so those and their trends with composition are unchecked. In crystals, the enthalpies of making Zn₃N₂, GaN and InN from their metals' oxides and N₂, with O₂ given off, were compared with measured ones, at 298 K and with r²SCAN's harmonic modes. HSE06's were 8% too low (0.39 eV for each N; a root mean square), which misses our bar of 0.2 eV, DD-PBE0's 8%, r²SCAN's 6% and HISS's 3%. HSE06's changes between metals were off by 22% of the measured changes, within our bar of 50%. In crystalline ZnO, the (0/−1) level's depth under the conduction edge was compared with a measured optical threshold. HSE06's was 45% too shallow (0.95 eV), which misses our bar of 0.3 eV, r²SCAN's 72%, DD-PBE0's 30% and HISS's 27%, though a threshold can overstate a level's depth. There HSE06 puts most of the neutral form's hole on N, as is observed. The level's change between oxides is unchecked. HSE06's gap of amorphous InGaZnO₄ is 21% under measured ones, and DD-PBE0's and HISS's are 8 to 9% over.", "cell": {"atoms": "In24 Zn48 O84", "side_Å": 12.44, "film's_density_g/cm³": 6.17}, "site": "cell 3, site 97 (In2Zn2), an O that was chosen at random, apart from its cell's others, though its defect then led to a lower form of the cell", "that_O_in_the_perfect_film": {"its_metals_(and_how_many_O_each_has)": "Zn at 2.00 Å (5 O), In at 2.08 Å (5 O), Zn at 2.09 Å (5 O), In at 2.09 Å (6 O)", "Bader_charge_e": -1.27, "electron's_potential_energy_over_the_mean_at_O_eV": -0.22, "atoms_within_3.5_Å_of_it_xyz": "O 0.00 0.00 0.00; Zn -0.96 -1.06 -1.41; In 2.03 -0.42 0.03; Zn -0.59 -0.92 1.78; In -0.52 1.83 -0.88; O -2.03 -1.71 0.49; O 1.51 -1.58 1.74; O -0.54 0.52 -2.73; O 0.04 2.80 1.01; O -0.11 -2.83 -1.31; O 1.49 2.46 -1.57; Zn -3.26 -0.23 -0.25; O -1.31 0.62 2.95; O -2.85 1.68 -0.71; O 2.95 1.37 0.95"}, "cell's_gap_eV": {"r²SCAN": 0.99, "HSE06": 2.1, "DD-PBE0": 2.78, "HISS": 2.99, "HSE06, relaxed": 2.14}, "calculated_static_permittivity_in_the_correction": 14.1, "charges": [{"charge": "+1", "starting_structures": "34", "it_is": "N bonded to an O", "bonds": ["O–N at 1.499 Å"], "its_anions": [{"atom": "O", "its_metals_(and_how_many_O_each_has)": "Zn at 1.96 Å (4 O), Zn at 2.05 Å (4 O)", "Bader_charge_e": -0.85}, {"atom": "N", "its_metals_(and_how_many_O_each_has)": "Zn at 1.92 Å (3 O), In at 2.09 Å (4 O), In at 2.19 Å (4 O)", "Bader_charge_e": -0.87}], "from_the_chosen_site_Å": 0.87, "film's_change": {"furthest_move": "O by 1.65 Å", "move_over_0.5_Å": "2 O and 1 Zn", "bonds_broken": "2 In–O and 1 Zn–O", "bonds_made": "1 In–O and 1 Zn–O"}, "atoms_within_3.5_Å_xyz": "O -0.51 -0.33 0.43; N 0.52 0.33 -0.43; Zn 0.25 -0.65 -2.07; Zn 0.37 -0.57 2.17; Zn -2.40 0.21 -0.16; In 0.11 2.38 -0.48; In 2.63 -0.02 0.02; O 0.62 -2.49 -1.19; O -2.15 2.15 -0.55; O 2.27 -1.10 1.86; O -0.46 0.98 3.16; O -1.39 -1.41 -2.87", "its_own_atoms'_wavenumbers_cm⁻¹": [817, 651, 569, 460, 328, 240], "formation_energy_eV": {"r²SCAN": 4.36, "HSE06": 4.33, "DD-PBE0": 4.64, "HISS": 4.89, "HSE06, relaxed": 4.34}, "of_which_the_images'_correction_in_r²SCAN_eV": 0.14, "to_add_for_a_free_energy_eV": {"against": "1 bar of N₂ and 0.2 bar of O₂", "100 °C": -0.07}}, {"charge": "0", "starting_structures": "10, of which 2 shared their charge with a band, or had no bond to hold it", "its_anions": [{"atom": "N", "its_metals_(and_how_many_O_each_has)": "Zn at 1.88 Å (3 O), In at 2.05 Å (4 O), In at 2.11 Å (4 O)", "Bader_charge_e": -1.13, "spin": 0.74}], "atoms_with_at_least_0.1_of_the_hole's_spin": [{"atom": "N", "its_metals_(and_how_many_O_each_has)": "Zn at 1.88 Å (3 O), In at 2.05 Å (4 O), In at 2.11 Å (4 O)", "Bader_charge_e": -1.13, "spin": 0.74, "is_the_defect's_own_atom": true}, {"atom": "O", "its_metals_(and_how_many_O_each_has)": "Zn at 1.98 Å (4 O), Zn at 2.01 Å (3 O), Zn at 2.05 Å (4 O), Zn at 2.42 Å (5 O)", "Bader_charge_e": -1.24, "spin": 0.1, "from_the_first_Å": 2.78, "is_the_defect's_own_atom": false}], "from_the_chosen_site_Å": 0.81, "film's_change": {"furthest_move": "O by 1.83 Å", "move_over_0.5_Å": "2 O", "bonds_broken": "1 In–O and 1 Zn–O", "bonds_made": "1 In–O and 1 Zn–O"}, "atoms_within_3.5_Å_xyz": "N 0.00 0.00 0.00; Zn -1.11 -1.40 -0.57; In -0.65 1.94 0.16; In 1.95 -0.42 0.69; O -1.87 -1.61 1.28; O 1.46 2.40 -0.78; Zn -0.59 -1.10 2.70; O -0.12 -3.11 -0.50; O 1.39 -1.51 2.47; O 0.38 -0.43 -3.24; O -2.89 1.66 0.15; Zn -3.27 -0.27 0.60; O 0.06 2.81 1.92; O 3.27 0.16 -0.92; O 2.52 -2.31 -0.07", "formation_energy_eV": {"r²SCAN": 4.61, "HSE06": 4.66, "DD-PBE0": 4.66, "HISS": 4.73, "HSE06, relaxed": 4.65}}, {"charge": "−1", "starting_structures": "26, of which 1 went to another place or bonding", "it_is": "a nitride ion", "its_anions": [{"atom": "N", "its_metals_(and_how_many_O_each_has)": "Zn at 1.94 Å (3 O), Zn at 1.97 Å (3 O), In at 2.07 Å (5 O), In at 2.08 Å (4 O)", "Bader_charge_e": -1.49}], "from_the_chosen_site_Å": 0.12, "film's_change": {"furthest_move": "O by 0.30 Å", "bonds_broken": "1 Zn–O"}, "atoms_within_3.5_Å_xyz": "N 0.00 0.00 0.00; Zn -0.77 -0.97 -1.50; Zn -0.61 -0.76 1.71; In -0.40 1.85 -0.84; In 2.05 -0.37 0.00; O -2.08 -1.76 0.53; O -0.34 0.56 -2.89; O 1.91 -1.59 1.75; O 0.16 2.91 1.04; O -0.02 -2.81 -1.34; Zn -3.13 -0.20 -0.25; O -1.26 0.74 2.99; O -2.81 1.74 -0.74; O 1.61 2.53 -1.58; O 3.05 1.43 0.94", "its_own_atoms'_wavenumbers_cm⁻¹": [650, 574, 519], "highest_filled_Kohn–Sham_level,_where_it's_over_the_valence_edge_and_lies_at_the_defect,_from_the_conduction_edge_eV": {"r²SCAN": -0.48, "HSE06": -1.41, "DD-PBE0": -2.08, "HISS": -2.17, "HSE06, relaxed": -1.5}, "formation_energy_eV": {"r²SCAN": 4.3, "HSE06": 4.04, "DD-PBE0": 3.76, "HISS": 3.8, "HSE06, relaxed": 4.01}, "of_which_the_images'_correction_in_r²SCAN_eV": 0.11, "to_add_for_a_free_energy_eV": {"against": "1 bar of N₂ and 0.2 bar of O₂", "100 °C": -0.05}}], "between_the_charges'_forms_in_r²SCAN_Å": {"+1 and 0": 1.1, "+1 and −1": 0.7, "0 and −1": 0.8}, "levels_from_the_conduction_edge_eV": {"(+1/−1)": {"r²SCAN": -0.03, "HSE06": -0.14, "DD-PBE0": -0.44, "HISS": -0.54, "HSE06, relaxed": -0.17}, "(+1/0)": {"r²SCAN": 0.25, "HSE06": 0.33, "DD-PBE0": 0.02, "HISS": -0.16, "HSE06, relaxed": 0.31}, "(0/−1)": {"r²SCAN": -0.31, "HSE06": -0.61, "DD-PBE0": -0.91, "HISS": -0.93, "HSE06, relaxed": -0.64}}, "those_levels_over_the_valence_edge_eV": {"(+1/−1)": {"r²SCAN": 0.96, "HSE06": 1.96, "DD-PBE0": 2.33, "HISS": 2.45, "HSE06, relaxed": 1.97}, "(+1/0)": {"r²SCAN": 1.24, "HSE06": 2.43, "DD-PBE0": 2.8, "HISS": 2.83, "HSE06, relaxed": 2.45}, "(0/−1)": {"r²SCAN": 0.68, "HSE06": 1.49, "DD-PBE0": 1.87, "HISS": 2.06, "HSE06, relaxed": 1.49}}, "correlation_energy_U,_the_second_electron's_level_less_the_first's_eV": {"r²SCAN": -0.56, "HSE06": -0.94, "DD-PBE0": -0.92, "HISS": -0.77, "HSE06, relaxed": -0.95}, "stablest_of_these_charges_at_the_conduction_edge,_before_any_hop": {"r²SCAN": "−1", "HSE06": "−1", "DD-PBE0": "−1", "HISS": "−1", "HSE06, relaxed": "−1"}, "those_methods_agree_on_it": true, "notes": ["Adding this defect and undoing it lowered the cell by 0.10 eV in r²SCAN, so the search began again from the lower cell, in which the chosen O may have moved, and all values are counted from that.", "At charge +1, a lower form was kept from the search before that. Its film's change may include the difference between the two cells.", "At charge 0, the film doesn't go back once the defect is undone, but in r²SCAN stays 0.10 eV over where it began.", "At charge −1, r²SCAN's search also reached a form that is 0.23 eV lower, but isn't counted, as it has another place or bonding."], "note_on_the_runs": "A run of rough relaxations has up to four, with the time of all and the steps of the longest.", "run_times": ["rough r²SCAN relaxations of a search, in our DFT code, 75 runs (156 atoms): 61 to 1,534 s each on 4 vCPUs (AMD EPYC, Intel Xeon).", "relaxations with a learned potential, and not DFT, 4 runs (156 atoms): 5 to 6 s each on one shared H100.", "r²SCAN relaxation and single point, in our DFT code, 7 runs (156 atoms): 125 to 274 s each on 8 vCPUs (AMD EPYC, Intel Xeon).", "single points in HSE06, DD-PBE0, HISS, with the search for lower states, in our DFT code, 4 runs (156 atoms): 37 to 79 s each on one H100.", "HSE06 relaxation and single point, in our DFT code, 4 runs (156 atoms): 20 to 38 s each on one H100.", "r²SCAN force constants by finite differences, in our DFT code, 3 runs (156 atoms): 229 to 478 s each on 8 vCPUs (AMD EPYC, Intel Xeon).", "the molecule N₂ in each method, with its modes, in our DFT code (2 atoms): 270 s on 8 vCPUs (AMD EPYC).", "the molecule O₂ in each method, in our DFT code (2 atoms): 65 s on one H200.", "rough r²SCAN relaxations of a search, in our DFT code (156 atoms): 36 s on 8 vCPUs (AMD EPYC).", "single points in r²SCAN, HSE06, DD-PBE0, HISS, with the search for lower states, in our DFT code (156 atoms): 107 s on one H100.", "single points in HSE06, with the search for lower states, in our DFT code (156 atoms): 33 s on one H100."]}